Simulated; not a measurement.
{"formula": "Zn6Ga12Al", "space_group": "R-3", "property": "orbital make-up of the electronic states", "method": {"name": "r²SCAN, with Löwdin's projections of the states", "program": "our DFT code", "known_error": "In our tests on 61 crystals, our DFT code and VASP agreed within 0.05 eV on a centre and 1 point on a share nine times in ten, but another choice of orbitals often changes a share by 10 to 60% of itself, and typically moves a centre by 0.1 eV, or by 0.3 for an early metal's d and 0.7 for a metal's p."}, "notes": ["Our DFT code projects the states on free atoms' orbitals, made orthogonal by Löwdin's method, and our own script averages over energy, so counts and shares are approximate.", "A shell's centre is the mean energy of the middle 80% of its filled states, over all its element's atoms, and its marks are the means around their 10% and 90% points. Its count includes its share of the bonds, so a formally empty shell has one too.", "In our tests against measurement (in arXiv:1505.05245 and arXiv:2007.11150), r²SCAN put the d states of Zn and Cd 1.6 to 3.2 eV too high.", "Energies are from the Fermi level, and states are counted down to −17 eV. A shell may have gaps between its marks, so its centre is a mean and needn't be a level. Weight in a distant band can pull a mark far out, and the centre too.", "Densities of states are of both spins, and are converged to about 5%, except beside narrow peaks and in dips. Those at the Fermi level are averaged over about 0.1 eV, so beside a steep edge they take in its tail.", "The rest of the states lies in shells that aren't named, such as most elements' outer s, or in no orbital, as between the atoms. Most metals' empty p shells aren't projected on, so their neighbours' counts and shares take in part of that weight."], "structure": {"cell": {"a": 10.77, "c": 10}, "sites": [["Zn", "18f", 0.0311, 0.1547, 0.6964], ["Ga", "18f", 0.059, 0.2638, 0.4364], ["Ga", "18f", 0.0699, 0.4666, 0.5998], ["Al", "3a", 0, 0, 0]], "relaxed_in": "r²SCAN", "starting_structure": "a calculated one from the Alexandria database"}, "values": {"filled_shells": {"Zn 3d": {"electrons_per_atom": 9.9, "centre_eV": -7.89, "lower_mark_eV": -8.3, "upper_mark_eV": -7.4}, "Ga 4s": {"electrons_per_atom": 1.2, "centre_eV": -6.17, "lower_mark_eV": -10.1, "upper_mark_eV": -1.5}, "Ga 4p": {"electrons_per_atom": 2.3, "centre_eV": -3.98, "lower_mark_eV": -8.9, "upper_mark_eV": -0.7}, "Al 3p": {"electrons_per_atom": 2.2, "centre_eV": -4.18, "lower_mark_eV": -8.9, "upper_mark_eV": -0.9}}, "states_at_the_fermi_level_per_eV_per_atom": 0.32, "mean_states_per_eV_per_atom_in_ranges_from_the_fermi_level": {"−1.5 to 0 eV": 0.31, "−0.3 to 0 eV": 0.31, "0 to 0.3 eV": 0.33, "0 to 1.5 eV": 0.33}, "shares_at_the_fermi_level_percent": {"Ga 4p": 60, "Ga 4s": 19, "Al 3p": 4, "Zn 3d": 1, "the rest": 16}, "states_at_the_fermi_level_per_eV_per_atom_of_its_element": {"Zn 3d": 0.013, "Ga 4s": 0.096, "Ga 4p": 0.3, "Al 3p": 0.24}}, "ground_state": {"method": "r²SCAN", "program": "our DFT code", "energy_above_hull_meV_per_atom": 81, "magnetic_order": "none"}, "notes_on_the_results": {"notes": ["Within 1.5 eV of the Fermi level the density of states, per eV and atom and averaged over about 0.1 eV, is highest (0.38) at +0.35 eV. Within 1.5 eV of the Fermi level it is lowest (0.29) at −1.10 eV."]}, "run_times": {"this_property": ["Our DFT code, r²SCAN single point with density of states (19 atoms, 5×5×5 k-mesh, 10×10×10 k-mesh for the density of states): 2.1 min on 16 vCPUs (Intel Xeon)."]}}